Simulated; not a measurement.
{"formula": "YVO4", "space_group": "I4_1/amd", "property": "the gap in a hybrid that is tuned to an exact condition in this crystal", "method": {"name": "an optimally tuned hybrid, starting from the crystal as relaxed in r²SCAN", "program": "Our DFT code; Quantum ESPRESSO 7.5 and the patched development version 8.0dev_s227 for the tuning; Wannier90 4.0.3", "run_in": "an optimally tuned hybrid with spin–orbit coupling", "in_general": "It is a PBE-based variant of Wing et al.'s hybrid (arXiv:2012.03278). Exact exchange has a share 1/ε∞ at long range. At short range it is tuned until removing an electron from a valence Wannier function costs its level's depth. Elements beyond Ni bring spin–orbit coupling. On 16 simple solids' measured cells, ours missed measured gaps by 0.13 eV on average, 0.4 at worst, allowing for omitted zero-point motion. Quantum ESPRESSO gives the energies, Wannier90 the function, pydefect the images' term and our DFT code the bands. Our own scripts find the share and the function's level and spread, and take spin–orbit coupling and off-mesh edges from a simpler hybrid.", "caveats": ["With r²SCAN's permittivity in place of a hybrid's, this version's gaps lay 0.1 eV under the published method's on average in 16 solids, and 0.3 eV under at most."]}, "notes": ["The crystal as relaxed in r²SCAN was calculated, with no atom moved, in a hybrid based on PBE whose share of exact exchange changes smoothly with the distance between electrons, from one value to another, and is half-way at 1.3 Å. That distance, set by a range parameter of 0.2 per bohr, is held fixed. Quantum ESPRESSO and Wannier90 tuned the share, and our DFT code gave the bands.", "The share at short range was tuned on a Wannier function of the topmost isolated valence bands (12 per formula unit), the one whose mean level was highest in a first trial. Its centre is at O, and its spread is 1.11 Å²."], "structure": {"origin_choice": 2, "cell": {"a": 7.129, "c": 6.284}, "sites": [["Y", "4a", 0, 0.75, 0.125], ["V", "4b", 0, 0.25, 0.375], ["O", "16h", 0, 0.066, 0.2014]], "relaxed_in": "r²SCAN", "starting_structure": "a measured one from the Crystallography Open Database"}, "values": {"band_gap_by_the_optimally_tuned_hybrid_in_eV": 5.17, "excess_of_the_least_direct_gap_over_the_band_gap_by_the_optimally_tuned_hybrid_in_eV": 0, "tuned_share_of_exact_exchange_at_short_range_in_%": 22.9, "spread_of_the_Wannier_function_that_it's_tuned_on_in_Å²": 1.11}, "notes_on_the_results": {"notes": ["At long range the share is 25.2%, the inverse of the electronic permittivity, which by perturbation theory in r²SCAN is 3.96, the mean of the principal values 3.71, 3.71 and 4.47.", "In exact theory, taking an electron out of the highest filled level costs just that level's depth. A solid's bands are too spread out to show whether a hybrid obeys this, so it is asked of the function. In a cell of 48 atoms, with 0.61 eV added for the hole's periodic images, taking the electron out cost 0.04 eV more than the depth at a share of 22%, and 0.29 eV less than the depth at a share of 30%. A straight line through those gives the tuned share, 22.9%. An error of a tenth in the images' term would move that by 1.5 points.", "Band gap in the tuned hybrid, with spin–orbit coupling: 5.17 eV, direct, at Γ. Without the coupling the band gap is the same."]}, "run_times": {"this_calculation": ["Our DFT code, r²SCAN DFPT permittivity and Born charges with their ground state (12 atoms, 4×4×4 k-mesh): 61 s on 4 vCPUs (AMD EPYC).", "pydefect, image-charge correction: 2 s on 4 vCPUs (AMD EPYC).", "Our DFT code, PBE-based global hybrid single point with band energies (12 atoms, 32 k-points, bands at 1 k-point): 14 s on 16 vCPUs (AMD EPYC).", "Our DFT code, range-separated hybrid single point (12 atoms, 32 k-points): 10 s on 16 vCPUs (AMD EPYC).", "Our DFT code, r²SCAN+SOC single point with band energies (12 atoms, 32 k-points, with a search for the band edges over many further k-points): 25 s on 16 vCPUs (AMD EPYC).", "Our DFT code, PBE-based global hybrid+SOC single point with band energies (12 atoms, 32 k-points, bands at 1 k-point): 2.1 min on 16 vCPUs (Intel Xeon)."]}}